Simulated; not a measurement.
{"formula": "Fe(H2PO4)3", "space_group": "R-3c", "property": "orbital make-up of the electronic states", "method": {"name": "r²SCAN+U (U = 2.5 eV on Fe), with Löwdin's projections of the states", "program": "our DFT code", "known_error": "In our tests on eleven compounds of Cr to Ni, VASP's U, which acts on other orbitals than our DFT code's, gave the d states 1 to 9 points more of the valence edge, in one made the lowest empty state another band's, and moved the d states' centre up by up to 0.4 eV and the anion's p down by up to 0.6 in the five where those were compared, while another choice of orbitals often changes a share by 10 to 60% of itself."}, "notes": ["Our DFT code projects the states on free atoms' orbitals, made orthogonal by Löwdin's method, and our own script averages over energy, so counts and shares are approximate.", "A shell's centre is the mean energy of the middle 80% of its filled states, over all its element's atoms, and its marks are the means around their 10% and 90% points. Its count includes its share of the bonds, so a formally empty shell has one too.", "What a shell has below the lowest energy that is counted, as in the 2s bands of N, O and F, is left out, so its count can be short.", "Energies are from the valence-band top, and states are counted down to −12 eV. A shell may have gaps between its marks, so its centre is a mean and needn't be a level. Weight in a distant band can pull a mark far out, and the centre too.", "The U lowers the filled states of the shell that it acts on and raises the empty ones, so these figures depend on its size.", "The shares of the highest filled and the lowest empty state are means over any states that are degenerate with them. Those within 0.3 eV can differ, since a flatter band nearby can outweigh that state.", "The rest of the states lies in shells that aren't named, such as most elements' outer s, or in no orbital, as between the atoms. Most metals' empty p shells aren't projected on, so their neighbours' counts and shares take in part of that weight.", "The remaining notes are on the crystal's structure and ground state.", "In our tests on oxides, the gap in r²SCAN with a U missed measured ones by 0.5 eV on average, and was about as often too wide as too narrow.", "r²SCAN+U can choose the wrong magnetic order, or give one to a crystal that really has none."], "caution": "The crystal's structure or ground state is in some doubt; see the notes after the results.", "structure": {"cell": {"a": 9.043, "c": 22.833}, "sites": [["Fe", "6b", 0, 0, 0], ["H", "36f", 0.1398, 0.2626, 0.386], ["P", "18e", 0.4537, 0, 0.25], ["O", "36f", 0.0634, 0.4235, 0.5369], ["O", "36f", 0.0546, 0.2017, 0.0516]], "relaxed_in": "r²SCAN+U (U = 2.5 eV on Fe)", "starting_structure": "a calculated one from the Materials Project"}, "values": {"filled_shells": {"Fe 3d": {"electrons_per_atom": 5.6, "centre_eV": -5.42, "lower_mark_eV": -7.1, "upper_mark_eV": -1.5}, "H 1s": {"electrons_per_atom": 0.3, "centre_eV": -7.09, "lower_mark_eV": -8.9, "upper_mark_eV": -3.3}, "P 3p": {"electrons_per_atom": 1.1, "centre_eV": -5.28, "lower_mark_eV": -7.5, "upper_mark_eV": -2.2}, "O 2p": {"electrons_per_atom": 5.0, "centre_eV": -2.85, "lower_mark_eV": -7.3, "upper_mark_eV": -0.5}}, "shares_within_0.3_eV_of_the_valence_band_top_percent": {"O 2p": 89, "Fe 3d": 8, "P 3p": 1, "the rest": 3}, "shares_within_0.3_eV_of_the_conduction_band_bottom_percent": {"Fe 3d": 91, "O 2p": 7, "P 3p": 1, "the rest": 1}, "shares_of_the_highest_filled_state_percent": {"O 2p": 89, "Fe 3d": 8, "P 3p": 1, "the rest": 2}, "shares_of_the_lowest_empty_state_percent": {"Fe 3d": 92, "O 2p": 6, "P 3p": 1, "the rest": 1}}, "ground_state": {"method": "r²SCAN+U", "program": "our DFT code", "energy_above_hull_meV_per_atom": 22, "magnetic_order": "antiferromagnetic"}, "notes_on_the_results": {"notes": ["The remaining notes are on the crystal's structure and ground state.", "The crystal's relaxation moved far from the starting structure."]}, "run_times": {"this_property": ["Our DFT code, r²SCAN+U single point with density of states (44 atoms, 4×4×4 k-mesh, 8×8×8 k-mesh for the density of states, spin-polarised): 1.8 min on 16 vCPUs (AMD EPYC)."]}}